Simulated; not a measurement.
{"formula": "LiY3Tl4", "space_group": "R-3m", "property": "Bader charges", "method": {"name": "r²SCAN, with Bader's analysis of the density", "program": "our DFT code", "known_error": "In our tests on over 100 crystals, our DFT code's and VASP's mean charges of an element differed by 0.01 e in the median, and by about 0.3 e at most, in perchlorates, where our DFT code's match a calculation with all the electrons."}, "notes": ["Sites are numbered by element in the order of the structure's list, and are given only where an element's atoms differ by 0.05 e or more.", "A Bader charge is not an oxidation state: in a salt it's usually smaller, and in an alloy it also counts how the atoms share the space.", "Our own script averages the atoms' charges, and gives any maximum of the density on a bond between two like atoms of a non-metal or metalloid to those atoms.", "Electrons between the atoms, as in an electride, count as an atom's unless the density has a maximum there.", "The values leave out spin–orbit coupling."], "values": {"mean_charges_e": {"Li": 0.87, "Y": 1.52, "Tl": -1.36}, "charges_of_unlike_sites_e": {"Tl1": -1.41, "Tl2": -1.31}, "mean_basin_volumes_Å3": {"Li": 4.3, "Y": 18.1, "Tl": 37.0}}, "structure": {"cell": {"a": 5.213, "c": 26.364}, "sites": [["Li", "3a", 0, 0, 0], ["Y", "3b", 0, 0, 0.5], ["Y", "6c", 0, 0, 0.2557], ["Tl", "6c", 0, 0, 0.1234], ["Tl", "6c", 0, 0, 0.3738]], "relaxed_in": "r²SCAN", "starting_structure": "a calculated one from the Alexandria database"}, "ground_state": {"method": "r²SCAN", "program": "our DFT code", "energy_above_hull_meV_per_atom": 8, "magnetic_order": "none"}, "run_times": {"this_property": ["Our DFT code, r²SCAN single point with Bader charges (8 atoms, 500 k-points): 24 s on 4 vCPUs (Intel Xeon)."]}}